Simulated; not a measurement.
{"what": "Modifying a surface, as before an etch: O replaced by 2 Cl, on bare α-Al₂O₃(1-102)", "coverage": "8 exchanges in the cell, which is 6.6 per nm², or 8/5 for each (1×1) cell of the unreconstructed face", "series": "The coverage changes, through 1, 2, 5 and 8 in the cell.", "method": "Plane-wave PAW DFT in our DFT code, with a smooth cutoff centred on 570 eV, a Γ-centred 2×2 mesh, a dipole correction, and Gaussian smearing of 0.02 eV, extrapolated to zero. Slabs and gases were relaxed in r²SCAN+rVV10. RPBE, rev-vdW-DF2 and HSE06 are single points on the r²SCAN+rVV10 structures and lattice, and of those only rev-vdW-DF2 has dispersion. The cell keeps the untreated lattice, so a modified layer can be strained. Energies have no zero-point, thermal or spin–orbit terms, and none is a barrier. Each slab's energy had a search for lower electronic states, spin-polarised ones included (a lighter one in HSE06). Each gas is the lowest of a few shapes, in each functional's own lowest spin, which needn't be the measured ground state.", "starting_surface": "Al₆₀O₉₀, over 121.7 Å². The slab was cut from the bulk crystal, with 3 layers of five planes, of which the lowest is held. Its back is bare and relaxed.", "search": "Basin hopping with short anneals, on the learned potentials PET-MAD-XS and PET-MAD-S (1.6), which have no spin, tried 14,002 structures, with the added atoms on the surface, in its bonds and beneath it. From the lowest, 400 more were tried on another learned potential. The lowest structures with other added elements were also tried here, first on a learned potential. The surface's own atoms could move, but none was added or lost beyond the exchange, which fixes only the net composition. A structure didn't count if a molecule had come off, if two like added atoms had bonded, if one lay among the held atoms, or if it stood over 6 Å above the starting top. DFT calculated 20 of them and relaxed 8, with PET-MAD-S choosing the optimiser's steps. The lowest in this cell needn't be the real surface's form, nor one that it can reach.", "known_errors": "This surface's values haven't been checked against measurements. On elemental metals, r²SCAN+rVV10 overbound 14 measured adatoms by a mean 12% of their bonds (0.41 eV), and RPBE erred by 5%. Against nine measured enthalpies of reactions among main-group gases, the bare electronic energies were off by a mean 2% (0.16 eV) in r²SCAN+rVV10, 8% in RPBE, 5% in rev-vdW-DF2 and 2% in HSE06. Against four of tungsten's fluorides, which also lack spin–orbit coupling, r²SCAN+rVV10 overbound by a mean 7% (0.9 eV). Removal energies haven't been checked against measurements, and aren't etch rates. They can jump by several eV between coverages, with how well the hole heals. Of about 1,600 whose remaining atoms another calculation also reached, a fifth were over 10% lower with the rest in its lowest known form. RPBE's removal energies can be far below the others'. In one test each on Si, TiN and HfO₂, relaxing the slabs in RPBE at its own volume raised them by 1, 5 and 19% (up to 0.65 eV), which closed under a fifth of that difference. A second search, twice as hard and from another seed, ended over 0.05 eV a cell above or below the first in 3 of 78 plain overlayers, and in 33 of 76 rebuilt layers. Those 33 differed by a median 3% of the mean reaction energy (0.04 eV), and four by over 10%. On the same structures and one k-point, VASP differed from our DFT code by a mean 0.7% in both 173 reaction energies (0.01 eV) and 100 removal energies (0.03 eV). Lower structures can still have been missed. A rebuilt layer's shift of levels depends on the structure that its search ended in, which all the methods share. In 76 such layers a second search moved it by a mean 22% (0.24 eV) in r²SCAN+rVV10, and by up to 2 eV, with a change of sign. It moved 78 plain overlayers' shifts by a mean 4%, and seven of those by 0.05 to 0.5 eV.", "lowest_structure_in_r²SCAN+rVV10": "Back bonds broken in the cell, besides those of the atoms that were exchanged: 5. Added atoms that lie beneath a neighbour: 3. Atoms other than H, N, O, S and halogens that lie over 1.2 Å from the starting places that they best match: 5 Al (up to 6.3 Å; 2 lifted by over 1.5 Å, and at most 4.7). New bonds among the surface's own atoms: 3 Al–O.", "reaction_energies_eV (negative is downhill)": [{"reaction": "O(surface) + 2 HCl(g) → 2 Cl(surface) + H₂O(g)", "mean_from_the_starting_surface": {"r²SCAN+rVV10": -0.64, "RPBE": -0.23, "rev-vdW-DF2": -0.58, "HSE06": -0.44}, "methods_on_its_sign": "they agree", "mean_from_5_to_8_in_the_cell": {"r²SCAN+rVV10": 0.23, "RPBE": 0.7, "rev-vdW-DF2": 0.25, "HSE06": 0.44}}, {"reaction": "O(surface) + Cl₂(g) → 2 Cl(surface) + 1/2 O₂(g)", "mean_from_the_starting_surface": {"r²SCAN+rVV10": -0.08, "RPBE": 0.31, "rev-vdW-DF2": 0.12, "HSE06": 0.22}, "methods_on_its_sign": "they disagree"}], "taking_off_an_atom": {"about": "The energy to take one atom of the surface into the gas, alone or with ligands from within 5 Å. PET-MAD-S ranked up to 12 unlike atoms that have enough within that reach, mostly with only their own and the nearest others, and DFT relaxed what the easiest of those left behind. That had no further search, so each value is an upper bound on its reaction's energy in this cell. A lone atom was taken from a modified site. Bonds and moves are net changes, since a like atom can drop into the hole. Only these products were tried.", "from_this_surface": [{"leaves_as": "AlCl₃(g)", "its_unpaired_electrons_in_r²SCAN+rVV10": 0, "energy_eV": {"r²SCAN+rVV10": 1.36, "RPBE": 0.35, "rev-vdW-DF2": 1.23, "HSE06": 0.81}, "methods_on_the_sign": "they agree", "bonds_cut": {"Al–Cl": 2}, "its_ligands": "It had 3 of its 3 ligands already.", "atoms_tried": 5, "largest_move_of_the_rest_Å": 1.12}]}, "the_modified_layer": {"about": "All in r²SCAN+rVV10, as means over each group. For the surface's own atoms, two numbers are the values before and after the modification. Bonds are judged by distance. A back bond joins two of the starting surface's atoms, other than H and terminal groups, and counts as broken once it's 25% longer or another atom has gone into it. ICOHP (more negative for a stronger covalent bond, and not a bond energy) and the bond order ICOBI come from our DFT code's own, still provisional projection, and compare only between bonds of the same elements. Bader's charges are left out where their basins are in doubt. Löwdin's depend on the projection, and show only trends.", "added_atoms": [{"atoms": "6 Cl, bonded to 1 Al", "height_over_those_Å": 0.93, "Bader_charge_e": -0.82, "Löwdin_charge_e": -0.25, "Cl–Al": {"length_Å": 2.126, "range_Å": [2.08, 2.2], "ICOHP_eV": -6.91, "ICOBI": 0.81}}, {"atoms": "5 Cl, bonded to 2 Al", "height_over_those_Å": 1.59, "Bader_charge_e": -0.83, "Löwdin_charge_e": -0.16, "Cl–Al": {"length_Å": 2.301, "range_Å": [2.2, 2.39], "ICOHP_eV": -4.78, "ICOBI": 0.53}}, {"atoms": "2 Cl, bonded to 3 Al", "height_over_those_Å": 1.26, "Bader_charge_e": -0.85, "Löwdin_charge_e": -0.09, "Cl–Al": {"length_Å": 2.428, "range_Å": [2.25, 2.69], "ICOHP_eV": -3.53, "ICOBI": 0.38}}, {"atoms": "2 Cl, bonded to 2 Al, with at least one of those over 0.6 Å above it", "height_over_those_Å": 0.11, "Bader_charge_e": -0.83, "Löwdin_charge_e": -0.2, "Cl–Al": {"length_Å": 2.327, "range_Å": [2.23, 2.43], "ICOHP_eV": -4.44, "ICOBI": 0.51}}, {"atoms": "1 Cl, bonded to 3 Al, with at least one of those over 0.6 Å above it", "height_over_those_Å": 0.31, "Bader_charge_e": -0.88, "Löwdin_charge_e": -0.08, "Cl–Al": {"length_Å": 2.375, "range_Å": [2.25, 2.53], "ICOHP_eV": -3.85, "ICOBI": 0.39}}], "lowest_and_highest_added_atom_over_the_starting_top_Å": [-0.59, 5.6], "mean_distance_to_the_nearest_like_added_atom_Å": {"Cl": 3.14}, "the_surface's_atoms": [{"atoms": "6 Al, bonded to 1 Cl of the added atoms", "rise_Å": 0.04, "Bader_charge_e": [2.59, 2.58], "change_of_Löwdin_charge_e": -0.12, "back_bonds_an_atom": {"before": 5.5, "kept": 4.5, "lost_in_the_exchange": 1.0}, "kept_back_bonds": {"to": "O", "length_Å": [1.896, 1.894], "ICOHP_eV": [-4.77, -4.85], "ICOBI": [0.425, 0.425]}}, {"atoms": "3 Al, bonded to 2 Cl of the added atoms", "rise_Å": 0.1, "Bader_charge_e": [2.58, 2.56], "change_of_Löwdin_charge_e": -0.22, "back_bonds_an_atom": {"before": 5.3, "kept": 3.7, "lost_in_the_exchange": 1.7}, "kept_back_bonds": {"to": "O", "length_Å": [1.896, 1.891], "ICOHP_eV": [-4.69, -4.7], "ICOBI": [0.422, 0.42]}}, {"atoms": "3 Al, bonded to 3 Cl of the added atoms", "rise_Å": 0.97, "Bader_charge_e": [2.58, 2.54], "change_of_Löwdin_charge_e": -0.31, "back_bonds_an_atom": {"before": 5.0, "kept": 2.0, "broken": 1.0, "lost_in_the_exchange": 2.0, "new": {"O": 0.7}}, "kept_back_bonds": {"to": "O", "length_Å": [1.928, 1.907], "ICOHP_eV": [-4.49, -4.26], "ICOBI": [0.422, 0.397]}}, {"atoms": "2 lifted Al, bonded to 4 Cl of the added atoms", "rise_Å": 3.14, "Bader_charge_e": [2.58, 2.5], "change_of_Löwdin_charge_e": -0.43, "back_bonds_an_atom": {"before": 5.0, "kept": 0.5, "broken": 1.0, "lost_in_the_exchange": 3.5, "new": {"O": 0.5}}, "kept_back_bonds": {"to": "O", "length_Å": [1.891, 1.93], "ICOHP_eV": [-4.89, -4.34], "ICOBI": [0.46, 0.421]}}], "broken_back_bonds_in_the_cell": 5}, "levels_eV": {"about": "The edges are the highest filled and lowest empty levels on the mesh, from the vacuum over the top face. The whole slab's are often states of its untreated back, so the upper half's take only levels with a third or more of their weight above about the starting slab's middle, and can jump by 1 eV or more as a level crosses that share. They are a thin slab's, which may be surface states, and aren't the bulk's ionisation energy or electron affinity.", "edges": {"r²SCAN+rVV10": {"before": {"whole_slab": [-6.56, -1.76], "upper_half": [-6.56, -1.76]}, "after": {"whole_slab": [-8.26, -4.04], "upper_half": [-8.26, -2.85]}}, "HSE06": {"before": {"whole_slab": [-7.35, -1.57], "upper_half": [-7.35, -1.57]}, "after": {"whole_slab": [-8.88, -3.94], "upper_half": [-8.88, -2.72]}}}, "rise_of_the_vacuum_level_over_the_held_atoms'_potential": {"r²SCAN+rVV10": 2.34, "RPBE": 2.31, "rev-vdW-DF2": 2.17, "HSE06": 2.43}}, "other_structures": {"others_that_r²SCAN+rVV10_relaxed_to_within_0.01_to_0.2_eV_a_cell": 1, "some_with_other_sites_or_bonds (which needn't be the next lowest)": [{"r²SCAN+rVV10_energy_above_this_one_eV_a_cell": 0.16, "added_atoms": "8 Cl bonded to 2 Al; 4 Cl bonded to 1 Al; 2 Cl bonded to 2 Al, with at least one of those over 0.6 Å above it; 2 Cl bonded to 3 Al. Broken bonds of the surface's own: 6. New ones: 3."}]}, "structure": {"about": "Relaxed in r²SCAN+rVV10, in Cartesian Å, and without its 80 deepest atoms.", "cell": [[10.798, 0.0, 0.0], [0.674, 11.272, 0.0], [0.0, 0.0, 28.0]], "added": ["Cl 1.63 6.34 16.60", "Cl 3.37 3.24 15.97", "Cl 4.28 6.20 14.26", "Cl 10.51 0.13 13.56", "Cl 1.53 4.81 13.41", "Cl 5.51 1.87 13.02", "Cl 2.05 7.99 12.92", "Cl 4.76 9.83 12.86", "Cl 8.60 9.53 12.79", "Cl 7.00 5.96 12.74", "Cl 2.44 1.36 12.04", "Cl 10.06 6.48 11.80", "Cl 8.38 2.24 11.72", "Cl 4.07 4.21 11.68", "Cl 0.52 4.01 10.52", "Cl 10.81 1.20 10.41"], "others": ["Al 2.66 5.08 15.31", "Al 3.09 6.17 12.15", "Al 10.40 10.64 11.79", "Al 4.35 0.48 11.60", "Al 8.10 7.34 11.31", "O 4.53 6.94 11.13", "O 11.11 9.27 11.01", "O 6.12 0.15 10.97", "O 6.63 8.60 10.93", "Al 6.42 2.09 10.82", "Al 4.81 8.84 10.79", "Al 5.76 5.54 10.75", "Al 1.49 8.04 10.72", "Al 7.83 10.00 10.60", "O 2.20 6.37 10.44", "O 9.37 10.91 10.21", "O 6.48 3.89 10.17", "O 3.00 8.78 10.11", "O 4.65 10.59 10.08", "O 4.75 1.88 10.07", "O 7.19 6.33 9.97", "O 8.76 8.44 9.97", "Al 3.69 6.90 9.35", "Al 10.34 9.25 9.32", "Al 11.09 5.83 9.30", "Al 8.75 1.32 9.29", "Al 4.51 3.47 9.25", "Al 5.39 0.19 9.21", "Al 7.97 4.61 9.21", "Al 1.52 2.35 9.21", "Al 2.85 10.38 9.18", "Al 6.98 8.03 9.14", "O 0.57 7.65 9.04", "O 4.75 5.38 9.03", "O 6.95 1.39 8.95", "O 5.15 8.08 8.92", "O 8.91 3.11 8.89", "O 9.38 5.73 8.85", "O 2.80 3.54 8.84", "O 7.13 9.96 8.83", "O 2.36 0.86 8.79", "O 1.07 10.24 8.78", "O 1.11 5.50 7.66", "O 3.07 7.31 7.65", "O 9.47 0.96 7.60", "O 0.68 2.80 7.60", "O 9.69 9.58 7.59", "O 5.29 3.24 7.59", "O 7.26 5.05 7.56", "O 4.85 0.59 7.53", "O 3.55 9.99 7.53", "O 7.70 7.73 7.52", "Al 1.27 7.41 7.26", "Al 9.65 2.90 7.25", "Al 5.45 5.15 7.24", "Al 2.17 4.03 7.22", "Al 6.38 1.79 7.22", "Al 8.79 6.26 7.22", "Al 11.23 10.78 7.21", "Al 4.59 8.52 7.21", "Al 7.90 9.69 7.18", "Al 3.04 0.65 7.14"]}, "beyond_DFT": {"method": "The RPA is exact exchange and the random-phase approximation's correlation on PBEsol's orbitals, in our DFT code, as single points without spin on the r²SCAN+rVV10 structures, and rSE adds renormalised single excitations. The slabs have one shifted k-point, or 2×2 where that needed a large correction, and 10 Å or more of vacuum, and the response a cutoff of 200 eV, with our DFT code's own corrections for the mesh and that cutoff. A 2×2 mesh moved three such energies by at most 2%, and six with large corrections by 1 to 22% (about 0.02 eV at most). 400 eV moved three on Si(100) by about 1%. These values haven't been checked against measurements.", "k_mesh": "1×1", "reaction": "O(surface) + 2 HCl(g) → 2 Cl(surface) + H₂O(g)", "mean_from_the_starting_surface_eV": {"RPA": -0.48, "RPA+rSE": -0.52}}, "run_times": ["r²SCAN+rVV10 relaxation of the starting surface in our DFT code, with other functionals' single points (150 atoms): 1,498 s on 16 vCPUs (Intel Xeon).", "r²SCAN+rVV10 relaxations of a gas in our DFT code, with other functionals' single points, 5 runs (2 to 4 atoms): 64 to 800 s each on 8 vCPUs (AMD EPYC).", "relaxations with the treatment undone, on the learned potential PET-MAD-S (1.6): 156 s on 16 vCPUs (Intel Xeon 6975P-C).", "HSE06 single points in our DFT code, from r²SCAN+rVV10's states (150 atoms): 586 s on 32 vCPUs (Intel Xeon).", "basin hopping on the learned potentials PET-MAD-XS and PET-MAD-S (1.6), 2 runs (158 atoms): 8,148 to 9,603 s each on 16 vCPUs (AMD EPYC).", "random changes to structures, with no calculation, 2 runs: 14 to 15 s each on 4 vCPUs (AMD EPYC).", "relaxations with a learned potential, and not DFT, 6 runs (158 atoms): 2 to 33 s each on one shared H100.", "r²SCAN+rVV10 relaxations of a coverage's candidates in our DFT code, with other functionals' single points (158 atoms): 3,339 s on 16 vCPUs (Intel Xeon).", "r²SCAN+rVV10 relaxations of the surfaces that products leave behind, in our DFT code, with other functionals' single points (154 atoms): 701 s on 16 vCPUs (Intel Xeon).", "HSE06 single points in our DFT code, from r²SCAN+rVV10's states (158 atoms): 59 s on one H100.", "the RPA on PBEsol's orbitals, in our DFT code, 4 runs (2 to 158 atoms): 12 to 87 s each on one H100."]}